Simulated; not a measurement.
{"formula": "K3PS4", "space_group": "Pnma", "property": "electric field gradients and quadrupole couplings", "method": {"name": "r²SCAN+rVV10", "program": "dft", "known_error": "In our tests on 74 crystals, 83 quadrupole couplings of various elements lay typically 10% from the measured ones, and within 25% four times in five, though small ones can be far off."}, "notes": ["The gradients are for atoms at rest. Vzz is the tensor's principal value of largest size. A coupling is the size of eQVzz/h, for the isotope's tabulated quadrupole moment Q (Stone, IAEA, INDC(NDS)-0833, 2021). A site's number counts its element's sites in the structure's order.", "The remaining notes are on the crystal's structure and ground state.", "The gap in r²SCAN+rVV10 is typically 20 to 30% too narrow, by our tests."], "caution": "Some of these results are doubtful; see the notes after them.", "values": {"sites": {"K1": {"Vzz_1e21_V_per_m2": 1.54, "asymmetry": 0.8, "Vzz_axis": "along b", "isotope": "39K", "quadrupole_coupling_size_MHz": 2.24, "highest_NQR_line_MHz": 1.23}, "K2": {"Vzz_1e21_V_per_m2": 1.59, "asymmetry": 0.5, "Vzz_axis": "at 69° to its shortest bond (to S)", "isotope": "39K", "quadrupole_coupling_size_MHz": 2.31, "highest_NQR_line_MHz": 1.2}, "P": {"Vzz_1e21_V_per_m2": -0.63, "asymmetry": 0.98}, "S1": {"Vzz_1e21_V_per_m2": 18.5, "asymmetry": 0.01, "isotope": "33S", "quadrupole_coupling_size_MHz": 31.1, "highest_NQR_line_MHz": 15.6}, "S2": {"Vzz_1e21_V_per_m2": 19.2, "asymmetry": 0.01, "isotope": "33S", "quadrupole_coupling_size_MHz": 32.2, "highest_NQR_line_MHz": 16.1}, "S3": {"Vzz_1e21_V_per_m2": 18.9, "asymmetry": 0.06, "isotope": "33S", "quadrupole_coupling_size_MHz": 31.6, "highest_NQR_line_MHz": 15.8}}}, "structure": {"cell": {"a": 8.944, "b": 10.445, "c": 9.019}, "sites": [["K", "4c", 0.1468, 0.25, 0.0866], ["K", "8d", 0.0478, 0.5422, 0.2969], ["P", "4c", 0.2206, 0.25, 0.5205], ["S", "4c", 0.0122, 0.25, 0.4231], ["S", "4c", 0.1995, 0.25, 0.7464], ["S", "8d", 0.1677, 0.5879, 0.9579]], "relaxed_in": "r²SCAN+rVV10", "starting_structure": "a measured one from the Crystallography Open Database"}, "ground_state": {"method": "r²SCAN+rVV10", "program": "dft", "energy_above_hull_meV_per_atom": 0, "magnetic_order": "none"}, "notes_on_the_results": {"notes": ["Where the asymmetry is near 1, Vzz's sign and axis say little.", "The remaining notes are on the crystal's structure and ground state.", "Learned potentials relaxed some other structures of this formula and put them higher, and DFT didn't calculate them, so one may still be lower."]}, "run_times": {"this_property": ["r²SCAN+rVV10 single point with electric field gradients (32 atoms, 54 k-points): 20 s on 16 vCPUs (AMD EPYC)."]}}